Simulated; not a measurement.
{"series": "The residual resistivity of Pd2Si (Fe2P type) with vacancies on sites of Si", "what_changes": "their number", "about": "These values are gathered from the members' own records, and the series may have further members that aren't given here. A pair of members is compared in the methods that have both. The methods disagree on it if two put it in opposite orders, each by more than any stated margin, and it's otherwise too close to tell if one is within that margin. Signs are counted likewise. A percentage is null where the mean size is within the margin. Agreement between methods doesn't show that they're right.", "quantities": [{"quantity": "the residual resistivity, in µΩ·cm", "methods_and_checks": ["The Kubo–Greenwood formula on plane-wave DFT in VASP, with our own extrapolation from an added scattering rate η to none, in three random supercells of about 200 sites, with their atoms at rest after relaxations by a learned potential and then PBEsol. The cells' scatter leaves a value unsure by several per cent or more, in all the methods alike, so close members' order is unsure. We didn't calculate whether a crystal would hold so much disorder. We compared about 680 of our results with about 3 defects for each 100 sites, in PBEsol, with the dilute limit by another method and program, which they needn't match exactly. In hosts with ample carriers, about 530 defects with no spin gave a median of 0.99 times that limit, with four fifths between 0.78 and 1.22 times, and all between 0.3 and 2.5. Another 70 weak scatterers, whose limit is under 5 µΩ·cm, gave 0.8 to 2.3 times, and 34 that were run with spin 0.2 to 1.9. In semimetals and other hosts with few carriers, 46 gave 0.1 to 3.3 times. That leaves out the cases that we call unresolved and ten whose guests lay in another place, and no larger amount was compared. The functionals share these errors, so their spread is no bound on them. This method narrowly passed its lab check on crystals. r²SCAN (or PBEsol, for three with moments) was off by a factor of 1.32 on average, where our limit for passing is 1.35, against the measured residual resistivities of 21 crystals with 2 to 26% of vacancies or solutes. It gave 0.6 to 1.3 times the measured value, but 3.5 times for one nitride whose perfect crystal is unstable. It put in the right order all ten pairs that differ only in amount, and whose measured values differ by over 20%. None had interstitials or exchanged atoms, and none was of NiAl, TiN, Ru, Mo, Rh or Ir."], "members": [{"member": "3.2 for each 100 of all its sites, which is 10% of its Si sites", "note": "In our other runs, in r²SCAN, this crystal distorted easily beside a defect, so part of the value may come from the host's own distortion. In the relaxation up to 6 of a cell's atoms on sites moved by over 0.6 Å, so many of its defects may have changed their form, and the name says only how they began.", "r²SCAN": 65.6, "PBEsol": 64.8, "LDA": 64.3}, {"member": "5.8 for each 100 of all its sites, which is 17% of its Si sites", "note": "In our other runs, in r²SCAN, this crystal distorted easily beside a defect, so part of the value may come from the host's own distortion. In the relaxation up to 8 of a cell's atoms on sites moved by over 0.6 Å, so many of its defects may have changed their form, and the name says only how they began. A cell changed its shape by 3%, which a film's surroundings might not allow.", "r²SCAN": 72.7, "PBEsol": 72.2, "LDA": 71.8}, {"member": "12.2 for each 100 of all its sites, which is 37% of its Si sites", "note": "In our other runs, in r²SCAN, this crystal distorted easily beside a defect, so part of the value may come from the host's own distortion. In the relaxation up to 60% of a cell's atoms on sites moved by over 0.6 Å, so the lattice has partly rebuilt itself, and the name says only how it began. A cell changed its shape by 11%, which a film's surroundings might not allow.", "r²SCAN": 91.2, "PBEsol": 92.5, "LDA": 92.1}], "agreement": {"margin": 2.0, "all methods": {"on_each_member's_sign": {"agree": 3, "disagree": 0}, "on_each_pair's_order": {"agree": 3, "disagree": 0}}, "PBEsol against r²SCAN": {"on_each_member's_sign": {"agree": 3, "disagree": 0}, "on_each_pair's_order": {"agree": 3, "disagree": 0}, "mean_difference": 0.0, "mean_absolute_difference_as_percent_of_the_mean_size": 1.1, "mean_absolute_difference_in_changes_between_members_as_percent_of_their_mean_size": 8.2}, "LDA against r²SCAN": {"on_each_member's_sign": {"agree": 3, "disagree": 0}, "on_each_pair's_order": {"agree": 3, "disagree": 0}, "mean_difference": -0.433, "mean_absolute_difference_as_percent_of_the_mean_size": 1.4, "mean_absolute_difference_in_changes_between_members_as_percent_of_their_mean_size": 8.6}}}]}